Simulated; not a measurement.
{"formula": "Ta2AuAl", "space_group": "I4/mmm", "property": "surface energy and work function", "of": {"face": "(1 0 1)", "terminations": ["Au, with Ta at 0.89 Å beneath it as cut", "Ta, with Al at 0.89 Å beneath it as cut"]}, "method": {"name": "r²SCAN on a slab", "program": "dft", "known_error": "In our r²SCAN tests, work functions were 0.2 eV too low on average and up to 0.7 (37 faces of 16 crystals), and five elements' mean surface energies within 21% of measurement; compounds' are untested."}, "notes": ["The surface stress is rough: in our test on one face of a metal, it went from 0.8 to 1.9 N/m with the mesh and the thickness.", "The cut breaks 21.3 Ta–Au (2.94 Å), 10.7 Au–Al (2.77 Å), 10.7 Ta–Al (2.94 Å) and 10.7 Ta–Ta (2.77 Å) bonds per nm², for the two new faces together.", "The slab's two sides differ, so its energy and stress are their means, and any pair of numbers is in the order of the terminations.", "The slab is bare and stoichiometric. A learned potential (PET-OMat) chose its cut and starting positions, from which r²SCAN relaxed it, with its middle held. A reconstruction may have been missed, and no other thickness was tried.", "The values leave out spin–orbit coupling."], "values": {"mean_surface_energy_J_per_m2": 2.64, "work_function_eV": [4.61, 3.07], "mean_tensile_surface_stress_averaged_over_directions_N_per_m": 3.0, "outer_atoms_move_out_from_slab_middle_A": [{"Au": -0.21}, {"Ta": -0.12}]}, "structure": {"cell": {"a": 3.911, "c": 8.764}, "sites": [["Ta", "4d", 0, 0.5, 0.25], ["Au", "2a", 0, 0, 0], ["Al", "2b", 0, 0, 0.5]], "relaxed_in": "r²SCAN", "starting_structure": "a calculated one from the Alexandria database", "slab": {"atoms": 16, "thickness_A": 14.3, "surface_cell": {"a": 3.91, "b": 5.18, "gamma": 112.2}}}, "ground_state": {"method": "r²SCAN", "program": "dft", "energy_above_hull_meV_per_atom": 37, "magnetic_order": "none"}, "notes_on_the_results": {"notes": ["Another cut of this face gives 2.55 J/m², as the mean of its two sides.", "Another cut of this face gives 2.59 J/m².", "The remaining notes are on the crystal's structure and ground state.", "The crystal's relaxation began in space group Immm with 4 atoms in the primitive cell, and ended within 0.03 Å of the higher symmetry of space group I4/mmm."]}, "run_times": {"this_property": ["The learned potential PET-OMat, first guess at the structure, which DFT may not use (4 atoms): 9 s on 4 vCPUs (AMD EPYC).", "The learned potential PET-OMat, screening and relaxations of candidate slabs, 3 runs (at most 112 atoms): from 21 s (1 face) to 2.2 min (13 faces) on 16 vCPUs (AMD EPYC), summing to 3.1 min.", "r²SCAN relaxation in a fixed cell, 5 runs (cell with vacuum): from 18 s (16 atoms, 100 k-points, 5 steps) to 68 s (32 atoms, 35 k-points, 5 steps) on 16 vCPUs, summing to 3.4 min.", "r²SCAN single point, 5 runs: from 30 s (28 atoms, 110 k-points, cell with vacuum) to 78 s (32 atoms, 88 k-points, cell with vacuum) on 16 vCPUs, summing to 4.3 min.", "r²SCAN single point, 4 runs: from 47 s (4 atoms, 2,940 k-points) to 2.4 min (16 atoms, 196 k-points, cell with vacuum) on 4 vCPUs (Intel Xeon), summing to 5.6 min.", "Together these used 3.3 vCPU-hours.", "These runs were for 5 cuts of its faces together."]}}